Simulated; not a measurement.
{"material": "amorphous Ti₀.₇Si₀.₃O₂ on monolayer WS₂", "family": "amorphous insulators on monolayer channels", "design": {"channel": "WS2", "host": "Ti", "guest": "Si", "share": 0.3, "nitrogen": 0}, "what": "one periodic stack of amorphous Ti₀.₇Si₀.₃O₂ and monolayer WS₂, with two interfaces", "formula": "Ti28W12H8O84S24Si12", "method": "A stack is periodic, with one perfect trigonal prismatic sheet of 12 formula units between the two faces of a film of the insulator. The film was melted and quenched alone by the learned potential PET-MAD, with every mass set to 25 u, and four hydrogens on each face, which extra anions balance (two H₂O in an oxide). Restraints kept it within 21 Å, the anions apart, and each hydrogen on an anion near its face. That potential, with D3's dispersion, laid the sheet on the film and set the stack's height. Then r²SCAN+rVV10 relaxed its atoms for up to about eight steps at Γ, and r²SCAN at one other k-point lined up the sheet and the film's middle by the potentials at their atoms. The insulator's edges are medians over 6 cells of the glass alone, which PET-MAD quenched and r²SCAN relaxed. They are from PBE0 with 1/ε∞ of exact exchange, in one snapshot of PET-MAD's zero-point and 300 K vibrations. The sheet is cut from the 2H crystal, as r²SCAN+rVV10 relaxes that. Its edges are the free sheet's in HSE06, each moved as spin–orbit coupling moves r²SCAN's. The code is our DFT code, but for the crystal, the spin–orbit shifts and the glass's ε∞, which are VASP's.", "check_against_measurements": {"summary": "This method failed its check, against 20 barriers for holes by photoemission on MoS₂ and WS₂ of one or more layers. A change of insulator was 1.31 eV off (root mean square), where 0.5 was allowed and predicting no change gives 1.28. The values were 1.0 eV off, and the worst, one each of TiO₂ and ZnO, 2.5 eV. Three changes of channel on silica were 0.95 eV off, against 0.57. Six conduction edges by internal photoemission were from 0.4 eV too low to 1.4 eV too high. These figures are from before hydrogen was tethered to the anions in the melt. The channel's gap, which the barrier for electrons subtracts, is unchecked, as are the density, the permittivity and the bonds.", "properties": {}}, "caveats": ["The barriers rest on the dipoles of the film's faces, which the potential and the assumed amount of hydrogen set, and the standard errors leave that out. The potential feels no long-range field, and nothing keeps a film unpolarised. So a stack's barriers are for the film's middle, between faces whose own can differ by 2 eV. An insulator that is grown on a sheet may meet it quite differently, and its screening of the sheet's gap isn't included.", "A stack has a gap if r²SCAN gives it over 0.3 eV at its one k-point. The others are averaged in, and the mean is unsound if they are the majority.", "By our own rule, a cell is partly crystallised if its cations' strongest Bragg peak is over half a perfect crystal's. Glassy ones have 0.15 to 0.4 of it, and some lie between.", "The hybrid's gaps of these glasses can miss those of real films by about 2 eV either way. Silica's is 9.9 eV against a measured 8.9 (Afanas'ev and Stesmans, 2000).", "The quick quench leaves defects in some films, such as molecules of water, or silicon with under four anions."], "this_stack": {"electron_barrier_ev": 0.691, "hole_barrier_ev": 3.123, "r2scan_gap_at_one_k_point_ev": 1.799}, "mean_of_all_stacks": {"electron_barrier_ev": 0.587, "hole_barrier_ev": 3.224, "percent_with_a_gap": 100.0}, "partly_crystallised": false, "strongest_bragg_peak_of_the_cations": 0.261, "closest_pair_across_without_hydrogen": {"atoms": "S–O", "angstrom": 3.08}, "hydrogens_on_no_anion": 0, "oxygens_with_two_or_more_hydrogens": 1, "silicons_with_under_four_anions": 0, "quench_ps": 14.4, "structure_from_learned_potential": {"lattice_angstrom": [[10.97, 0.0, 0.0], [-5.485, 9.5, 0.0], [0.0, 0.0, 25.817]], "sites_fractional": [["W", 0.1598, 0.6663, 0.0639], ["S", 0.8262, 0.3315, 0.0037], ["S", 0.8271, 0.3338, 0.1245], ["W", 0.3263, 0.0002, 0.0647], ["S", 0.9938, 0.6666, 0.0034], ["S", 0.9928, 0.6656, 0.1242], ["W", 0.1603, 0.1661, 0.0645], ["S", 0.8268, 0.8335, 0.0035], ["S", 0.8256, 0.8317, 0.1246], ["W", 0.327, 0.4995, 0.0635], ["S", 0.9934, 0.166, 0.0039], ["S", 0.9936, 0.1671, 0.1249], ["W", 0.4936, 0.8325, 0.0642], ["S", 0.16, 0.4998, 0.0034], ["S", 0.1606, 0.5001, 0.124], ["W", 0.4937, 0.3332, 0.0641], ["S", 0.1602, 0.9999, 0.0041], ["S", 0.1596, 0.9995, 0.1251], ["W", 0.6601, 0.6658, 0.0638], ["S", 0.3269, 0.3321, 0.0034], ["S", 0.3278, 0.3344, 0.1245], ["W", 0.8272, 0.9992, 0.0645], ["S", 0.4938, 0.6667, 0.0032], ["S", 0.4932, 0.6655, 0.124], ["W", 0.6607, 0.1661, 0.0645], ["S", 0.3272, 0.8349, 0.0046], ["S", 0.3266, 0.8326, 0.1246], ["W", 0.8265, 0.4993, 0.0637], ["S", 0.4941, 0.1662, 0.0044], ["S", 0.4939, 0.167, 0.1248], ["W", 0.993, 0.833, 0.0641], ["S", 0.6596, 0.4989, 0.0032], ["S", 0.6604, 0.5, 0.1244], ["W", 0.9933, 0.3329, 0.064], ["S", 0.6606, 0.9993, 0.0042], ["S", 0.6599, 0.9989, 0.1248], ["Ti", 0.8694, 0.082, 0.3173], ["Ti", 0.3977, 0.1722, 0.709], ["Ti", 0.4319, 0.9781, 0.8788], ["Ti", 0.1787, 0.3618, 0.7278], ["O", 0.2059, 0.6638, 0.5121], ["O", 0.2707, 0.7795, 0.6593], ["O", 0.3083, 0.4868, 0.8828], ["O", 0.1319, 0.961, 0.3965], ["Ti", 0.4898, 0.9329, 0.6507], ["Si", 0.9786, 0.3738, 0.588], ["Si", 0.8923, 0.364, 0.7515], ["O", 0.1564, 0.193, 0.4936], ["O", 0.5194, 0.4201, 0.8543], ["Ti", 0.2776, 0.6291, 0.8611], ["O", 0.5843, 0.3667, 0.3422], ["O", 0.5817, 0.4821, 0.4459], ["O", 0.9467, 0.9345, 0.4783], ["Ti", 0.04, 0.6387, 0.5418], ["Ti", 0.1221, 0.8181, 0.6608], ["O", 0.2924, 0.0753, 0.5383], ["O", 0.3547, 0.6779, 0.42], ["O", 0.3115, 0.6885, 0.7936], ["O", 0.2077, 0.1766, 0.8491], ["Ti", 0.5807, 0.5407, 0.5108], ["O", 0.2426, 0.2426, 0.5926], ["O", 0.3771, 0.7926, 0.8955], ["O", 0.1825, 0.4823, 0.3357], ["O", 0.559, 0.68, 0.8139], ["O", 0.4638, 0.2258, 0.6375], ["O", 0.9148, 0.4572, 0.5567], ["Ti", 0.4603, 0.3978, 0.6293], ["O", 0.3102, 0.0286, 0.9019], ["O", 0.8158, 0.2003, 0.7342], ["O", 0.4102, 0.9667, 0.8094], ["O", 0.5547, 0.3107, 0.742], ["Ti", 0.4718, 0.174, 0.5648], ["O", 0.8563, 0.3768, 0.4375], ["Ti", 0.6046, 0.7328, 0.2965], ["O", 0.3576, 0.3595, 0.3053], ["O", 0.8993, 0.9917, 0.371], ["O", 0.8276, 0.1566, 0.2422], ["O", 0.6117, 0.1055, 0.8954], ["O", 0.1877, 0.0059, 0.664], ["O", 0.9277, 0.7605, 0.6953], ["Si", 0.4522, 0.2837, 0.3032], ["O", 0.5182, 0.3074, 0.2446], ["O", 0.1446, 0.7955, 0.7406], ["O", 0.4313, 0.0203, 0.7045], ["O", 0.276, 0.1024, 0.764], ["Ti", 0.6654, 0.5226, 0.3823], ["O", 0.0901, 0.5459, 0.8748], ["O", 0.1855, 0.4405, 0.4696], ["Ti", 0.5323, 0.816, 0.5351], ["O", 0.7783, 0.7853, 0.6091], ["O", 0.0472, 0.1859, 0.2916], ["O", 0.2544, 0.815, 0.3429], ["O", 0.6261, 0.496, 0.6702], ["O", 0.7668, 0.6942, 0.8854], ["Si", 0.9406, 0.5137, 0.8514], ["O", 0.7275, 0.9172, 0.2877], ["O", 0.0318, 0.0166, 0.5765], ["O", 0.1007, 0.5939, 0.4159], ["O", 0.9467, 0.1983, 0.4512], ["O", 0.4553, 0.7773, 0.6032], ["O", 0.3371, 0.4397, 0.7786], ["O", 0.6497, 0.6585, 0.3511], ["Ti", 0.2915, 0.9824, 0.3684], ["Ti", 0.341, 0.8577, 0.7541], ["Ti", 0.2889, 0.6687, 0.3528], ["O", 0.678, 0.9853, 0.6586], ["O", 0.0605, 0.4303, 0.7436], ["O", 0.625, 0.7185, 0.7116], ["O", 0.9544, 0.6366, 0.4822], ["Si", 0.1431, 0.0959, 0.7935], ["Ti", 0.3049, 0.6083, 0.6333], ["O", 0.0921, 0.1929, 0.7643], ["Si", 0.2195, 0.599, 0.4571], ["O", 0.6791, 0.1007, 0.4352], ["O", 0.0211, 0.2881, 0.5475], ["O", 0.7539, 0.6773, 0.5214], ["Ti", 0.0349, 0.043, 0.4187], ["O", 0.1601, 0.2264, 0.3919], ["O", 0.0696, 0.2659, 0.6681], ["Ti", 0.6509, 0.5939, 0.8321], ["O", 0.4177, 0.0392, 0.4209], ["Si", 0.5331, 0.0601, 0.4637], ["O", 0.3037, 0.2841, 0.6867], ["Si", 0.0779, 0.2868, 0.4902], ["O", 0.4903, 0.6442, 0.5115], ["Si", 0.6859, 0.4597, 0.7225], ["Si", 0.1779, 0.1247, 0.5466], ["O", 0.4782, 0.8303, 0.7241], ["Ti", 0.9764, 0.7617, 0.7672], ["Ti", 0.3378, 0.3712, 0.8424], ["Si", 0.8316, 0.2248, 0.4189], ["O", 0.927, 0.0111, 0.6754], ["O", 0.3939, 0.5158, 0.6117], ["O", 0.737, 0.5836, 0.7691], ["Ti", 0.8474, 0.1363, 0.6738], ["O", 0.8688, 0.3792, 0.8128], ["O", 0.4991, 0.0391, 0.5973], ["O", 0.7205, 0.9208, 0.5348], ["O", 0.821, 0.4743, 0.8956], ["O", 0.0169, 0.9305, 0.7951], ["O", 0.4381, 0.7197, 0.3119], ["O", 0.8493, 0.2109, 0.3576], ["O", 0.522, 0.3864, 0.5604], ["O", 0.4777, 0.9118, 0.4942], ["O", 0.1231, 0.5074, 0.6115], ["O", 0.9734, 0.6565, 0.8213], ["O", 0.8288, 0.4471, 0.7177], ["O", 0.5657, 0.1841, 0.5055], ["Si", 0.9375, 0.5472, 0.4297], ["Ti", 0.1253, 0.1366, 0.648], ["Ti", 0.853, 0.8683, 0.5383], ["O", 0.6002, 0.6386, 0.2378], ["O", 0.3604, 0.119, 0.3184], ["Ti", 0.1877, 0.3187, 0.3323], ["O", 0.8534, 0.5824, 0.3875], ["O", 0.0554, 0.7555, 0.5954], ["O", 0.3157, 0.5554, 0.7], ["O", 0.8574, 0.2632, 0.6257], ["Ti", 0.4689, 0.6676, 0.7484], ["Ti", 0.7927, 0.8147, 0.673], ["H", 0.7627, 0.0732, 0.2232], ["H", 0.9147, 0.2008, 0.223], ["H", 0.4589, 0.2421, 0.2185], ["H", 0.5588, 0.5377, 0.2352], ["H", 0.6584, 0.2072, 0.8931], ["H", 0.2688, 0.0801, 0.8856], ["H", 0.8188, 0.5535, 0.9112], ["H", 0.7879, 0.785, 0.8985]]}, "structure_after_r2scan": {"lattice_angstrom": [[10.97, 0.0, 0.0], [-5.485, 9.5, 0.0], [0.0, 0.0, 25.817]], "sites_fractional": [["W", 0.1442, 0.6745, 0.0699], ["S", 0.8108, 0.3402, 0.0089], ["S", 0.8113, 0.3418, 0.1306], ["W", 0.3101, 0.0078, 0.0703], ["S", 0.9779, 0.6751, 0.0089], ["S", 0.9772, 0.6739, 0.1306], ["W", 0.1445, 0.1747, 0.0703], ["S", 0.811, 0.8416, 0.0094], ["S", 0.8104, 0.8403, 0.1311], ["W", 0.3112, 0.508, 0.0698], ["S", 0.9777, 0.1741, 0.0094], ["S", 0.978, 0.1752, 0.131], ["W", 0.4774, 0.8408, 0.0702], ["S", 0.1446, 0.5081, 0.009], ["S", 0.1446, 0.5081, 0.1306], ["W", 0.4778, 0.3416, 0.0698], ["S", 0.1437, 0.0081, 0.0096], ["S", 0.1437, 0.0077, 0.1312], ["W", 0.644, 0.6744, 0.07], ["S", 0.3107, 0.3408, 0.0091], ["S", 0.3118, 0.342, 0.1309], ["W", 0.8112, 0.0076, 0.0704], ["S", 0.4776, 0.6749, 0.009], ["S", 0.4774, 0.6742, 0.1308], ["W", 0.6448, 0.1744, 0.0701], ["S", 0.3112, 0.8425, 0.0098], ["S", 0.3104, 0.8408, 0.131], ["W", 0.8109, 0.5076, 0.0695], ["S", 0.4776, 0.1744, 0.0095], ["S", 0.4776, 0.1745, 0.1304], ["W", 0.9774, 0.8412, 0.0702], ["S", 0.644, 0.508, 0.0088], ["S", 0.6448, 0.5079, 0.1303], ["W", 0.9778, 0.3414, 0.0698], ["S", 0.6447, 0.0072, 0.0097], ["S", 0.6441, 0.0075, 0.1311], ["Ti", 0.8792, 0.0799, 0.3151], ["Ti", 0.4001, 0.168, 0.7069], ["Ti", 0.4122, 0.9683, 0.8812], ["Ti", 0.1782, 0.3636, 0.7251], ["O", 0.2086, 0.6574, 0.5104], ["O", 0.2752, 0.78, 0.6523], ["O", 0.3023, 0.4854, 0.8797], ["O", 0.1437, 0.9572, 0.3953], ["Ti", 0.4949, 0.928, 0.6508], ["Si", 0.9816, 0.3707, 0.5842], ["Si", 0.8906, 0.3637, 0.748], ["O", 0.1677, 0.1896, 0.4918], ["O", 0.5167, 0.4202, 0.8519], ["Ti", 0.2652, 0.6245, 0.8609], ["O", 0.5868, 0.3593, 0.3455], ["O", 0.6109, 0.4896, 0.4462], ["O", 0.9582, 0.9315, 0.4767], ["Ti", 0.0413, 0.6369, 0.5374], ["Ti", 0.1251, 0.8169, 0.6566], ["O", 0.3016, 0.0704, 0.5385], ["O", 0.3678, 0.677, 0.4202], ["O", 0.3057, 0.6844, 0.7933], ["O", 0.2072, 0.1775, 0.846], ["Ti", 0.6038, 0.5422, 0.5114], ["O", 0.2508, 0.2421, 0.5902], ["O", 0.3617, 0.7845, 0.8973], ["O", 0.2027, 0.4818, 0.3331], ["O", 0.5608, 0.6781, 0.8118], ["O", 0.4645, 0.2223, 0.636], ["O", 0.9192, 0.454, 0.5517], ["Ti", 0.4598, 0.3945, 0.6268], ["O", 0.2835, 0.011, 0.9027], ["O", 0.8168, 0.2004, 0.73], ["O", 0.3987, 0.9637, 0.8109], ["O", 0.5558, 0.3081, 0.74], ["Ti", 0.4823, 0.1726, 0.5642], ["O", 0.8648, 0.3706, 0.4365], ["Ti", 0.6245, 0.7331, 0.2945], ["O", 0.3643, 0.3459, 0.3015], ["O", 0.9087, 0.9874, 0.3693], ["O", 0.8089, 0.1669, 0.2502], ["O", 0.5897, 0.099, 0.898], ["O", 0.1923, 0.0042, 0.6602], ["O", 0.9277, 0.7652, 0.6921], ["Si", 0.4638, 0.2753, 0.303], ["O", 0.5439, 0.3064, 0.2472], ["O", 0.1464, 0.7941, 0.7357], ["O", 0.4312, 0.0151, 0.7034], ["O", 0.2737, 0.1001, 0.7606], ["Ti", 0.6825, 0.5219, 0.3806], ["O", 0.0768, 0.5377, 0.8738], ["O", 0.2013, 0.438, 0.4688], ["Ti", 0.5522, 0.8143, 0.5355], ["O", 0.7738, 0.7882, 0.608], ["O", 0.0522, 0.1852, 0.2873], ["O", 0.2651, 0.8071, 0.3415], ["O", 0.6238, 0.4917, 0.6675], ["O", 0.7697, 0.7014, 0.8826], ["Si", 0.9321, 0.5117, 0.8478], ["O", 0.7486, 0.9162, 0.2821], ["O", 0.0405, 0.0161, 0.5748], ["O", 0.1115, 0.5824, 0.4133], ["O", 0.961, 0.1954, 0.4487], ["O", 0.4671, 0.7768, 0.602], ["O", 0.3383, 0.4419, 0.7751], ["O", 0.6684, 0.6597, 0.3498], ["Ti", 0.3025, 0.9742, 0.3678], ["Ti", 0.3384, 0.8546, 0.7556], ["Ti", 0.3081, 0.6668, 0.3519], ["O", 0.6852, 0.9727, 0.6599], ["O", 0.0594, 0.4309, 0.7408], ["O", 0.619, 0.7111, 0.7091], ["O", 0.9639, 0.6347, 0.4759], ["Si", 0.1426, 0.0957, 0.7906], ["Ti", 0.3068, 0.6076, 0.6299], ["O", 0.093, 0.1942, 0.7611], ["Si", 0.2297, 0.5946, 0.456], ["O", 0.6911, 0.0933, 0.4365], ["O", 0.0287, 0.2859, 0.545], ["O", 0.7786, 0.6729, 0.5253], ["Ti", 0.0458, 0.0408, 0.4158], ["O", 0.1716, 0.2231, 0.3883], ["O", 0.0727, 0.2672, 0.6646], ["Ti", 0.6535, 0.5931, 0.8304], ["O", 0.4287, 0.0289, 0.4204], ["Si", 0.5436, 0.0521, 0.464], ["O", 0.3045, 0.2823, 0.6842], ["Si", 0.0899, 0.2843, 0.4886], ["O", 0.5113, 0.6427, 0.5116], ["Si", 0.6852, 0.4581, 0.7201], ["Si", 0.1881, 0.1216, 0.5451], ["O", 0.4752, 0.8267, 0.7243], ["Ti", 0.9769, 0.7626, 0.7627], ["Ti", 0.3364, 0.3725, 0.8395], ["Si", 0.8412, 0.2186, 0.4182], ["O", 0.9361, 0.0148, 0.6735], ["O", 0.3939, 0.5125, 0.6083], ["O", 0.736, 0.5817, 0.7661], ["Ti", 0.8524, 0.1354, 0.6707], ["O", 0.8625, 0.3776, 0.8088], ["O", 0.5158, 0.0431, 0.5989], ["O", 0.7395, 0.9269, 0.5325], ["O", 0.8058, 0.4761, 0.8887], ["O", 0.0161, 0.9304, 0.7917], ["O", 0.4607, 0.7243, 0.3121], ["O", 0.8573, 0.2055, 0.357], ["O", 0.5311, 0.3833, 0.5588], ["O", 0.489, 0.9057, 0.4958], ["O", 0.1224, 0.5032, 0.6097], ["O", 0.9743, 0.6565, 0.8167], ["O", 0.8285, 0.4466, 0.7134], ["O", 0.5726, 0.1779, 0.5046], ["Si", 0.9489, 0.5395, 0.4253], ["Ti", 0.132, 0.1386, 0.6464], ["Ti", 0.8675, 0.8676, 0.537], ["O", 0.6092, 0.6288, 0.2381], ["O", 0.3729, 0.1095, 0.3172], ["Ti", 0.1971, 0.3131, 0.3283], ["O", 0.869, 0.5729, 0.3805], ["O", 0.0532, 0.7537, 0.5915], ["O", 0.314, 0.5555, 0.6966], ["O", 0.8581, 0.2567, 0.6209], ["Ti", 0.4664, 0.6623, 0.7475], ["Ti", 0.7884, 0.8213, 0.6715], ["H", 0.7492, 0.0893, 0.2276], ["H", 0.8888, 0.2306, 0.2293], ["H", 0.4992, 0.2406, 0.2192], ["H", 0.5749, 0.5287, 0.2363], ["H", 0.6366, 0.2006, 0.8972], ["H", 0.2513, 0.0715, 0.8872], ["H", 0.8134, 0.5547, 0.9084], ["H", 0.7783, 0.7878, 0.8956]]}, "definitions": "The barrier for holes is the channel's valence edge less the insulator's, and that for electrons is the insulator's conduction edge less the channel's. By our own rule, the glass's valence edge passes over one filled level for every 20 anions, which in oxides usually puts it 0.2 to 0.7 eV under the highest, and with nitrogen can put it further. Its conduction edge passes over up to as many empty levels that are spread over fewer than ten atoms.", "run_times": ["r²SCAN and HSE06 on the channel in our DFT code, 2 runs (3 to 12 atoms): 22 to 28 s each on 16 vCPUs (AMD EPYC, Intel Xeon).", "melt, quench and vibrations of the glass with PET-MAD, 6 runs (108 atoms): 1,566 to 6,342 s each on 4 vCPUs (AMD EPYC, Intel Xeon).", "r²SCAN relaxation of the glass in our DFT code, 6 runs (108 atoms): 240 to 844 s each on 16 vCPUs (AMD EPYC, Intel Xeon).", "levels of the glass in our DFT code, once with HSE06 and twice with dielectric-dependent PBE0, 6 runs (108 atoms): 323 to 597 s each on 16 vCPUs (AMD EPYC, Intel Xeon).", "melt and quench of the film with PET-MAD, 16 runs (132 atoms): 2,001 to 2,601 s each on 4 vCPUs (AMD EPYC).", "relaxation of the sheet on the film with PET-MAD and D3, 16 runs (168 atoms): 428 to 1,498 s each on 4 vCPUs (AMD EPYC).", "r²SCAN+rVV10 relaxation of the stack in our DFT code, 16 runs (168 atoms): 64 to 154 s each on 16 vCPUs (AMD EPYC, Intel Xeon)."]}